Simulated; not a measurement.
{"formula": "Ta5Nb4In2", "space_group": "C2/m", "property": "plasma frequency and Fermi velocity", "method": {"name": "r²SCAN", "program": "The DFT code and BoltzTraP2 26.3.1", "known_error": "In our tests on 28 metals, its plasma frequencies missed the measured ones by 13% in the median and were mostly too high, most of all in the magnets Fe and FeSn, at 1.7 and 2.6 times the measured."}, "notes": ["BoltzTraP2 interpolated the bands from 2360 irreducible k-points. The sums over the Fermi surface are at 300 K, without spin–orbit coupling. The plasma frequency is Drude's, unscreened. All electrons are taken to have one mean free path λ, which isn't calculated. Correlations that make electrons heavier are left out."], "values": {"plasma_frequency_eV": 3.52, "rms_fermi_velocity_1e5_m_per_s": 3.03, "resistivity_times_mean_free_path_1e-16_ohm_m2": 13.2, "lowest_plasma_frequency_eV": 2.25, "highest_plasma_frequency_eV": 4.94, "resistivity_times_mean_free_path_along_best_axis_1e-16_ohm_m2": 7.04, "resistivity_times_mean_free_path_along_worst_axis_1e-16_ohm_m2": 27.7}, "structure": {"cell": {"a": 10.315, "b": 3.486, "c": 11.876, "beta": 106.51}, "sites": [["Ta", "2a", 0, 0, 0], ["Ta", "4i", 0.194, 0, 0.2761], ["Ta", "4i", 0.3609, 0, 0.5472], ["Nb", "4i", 0.0868, 0, 0.6296], ["Nb", "4i", 0.2831, 0, 0.9145], ["In", "4i", 0.4548, 0, 0.184]], "relaxed_in": "r²SCAN", "starting_structure": "a calculated one from the Alexandria database"}, "ground_state": {"method": "r²SCAN", "program": "dft", "energy_above_hull_meV_per_atom": 79, "magnetic_order": "none"}, "notes_on_the_results": {"notes": ["The plasma frequency is 4.94 eV along b, 2.78 at 4° from the normal to the bc plane and 2.25 at 4° from c, with a root mean square of 3.52. On their own k-mesh, these sums have 0.96 states per eV and atom at the Fermi level.", "The resistivity times λ is 7.04 × 10⁻¹⁶ Ω m² along b, 20.3 normal to the bc plane and 27.7 along c, with a harmonic mean of 13.2."]}, "run_times": {"this_property": ["r²SCAN single point with band energies, 8 runs (11 atoms, 240 k-points): from 9 s (bands at 121 k-points) to 51 s (bands at 1,180 k-points) on 16 vCPUs, summing to 4.0 min.", "BoltzTraP2, band interpolation and Boltzmann transport, 4 runs (11 atoms, 10 bands): from 5 s (121 irreducible k-points) to 32 s (2,360 irreducible k-points) on 4 vCPUs (Intel Xeon), summing to 53 s.", "Together these used 68 vCPU-minutes."]}}